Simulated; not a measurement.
{"material": "amorphous SiO₂/largely crystalline HfO₂ with an oxide layer of 50% Nd and 50% Sc", "family": "dipole layers between amorphous silica and largely crystalline hafnia", "design": {"dopant": "Sc", "codopant": "Nd", "share": 50}, "added_cations_1e14_per_cm2": {"Nd": 3.63, "Sc": 3.63}, "method": "Learned potentials made this structure. NEP89 quenched the two films, and PET-MAD relaxed them, and then, with every mass set to 25 u, melted the middle of the stack at 5000 K, held it at 3200 K for 4.5 ps, cooled it to 1400 K in 9 ps and then to 100 K, and relaxed it. r²SCAN in our DFT code at 500 eV (PAW, Γ point, dipole correction) then relaxed it for up to 12 steps, towards 0.12 eV/Å. Atoms tagged 0 stayed where the potentials put them, and those tagged 2 moved as one body. The undoped stacks' and crystalline oxides' values were calculated beforehand in our DFT code, with the same PAW files. A threshold shift is the vacuum step of a blank, which is the same stack with a layer of HfO₂, less this stack's. The learned potential is poor for open 4f shells, so it melted La in place of Nd, and only the DFT relaxation tells the two apart. There Nd is trivalent, with its 4f electrons held in the core, so their levels are left out of the gap.", "check_against_measurements": "This method missed its check: for six elements, differences between mean shifts were 0.32 V off, where 0.25 was allowed and predicting no change gives 0.44. That supports a large change's direction, and not its size. The other quantities are unchecked. No measured shift was compared for Nd. Measured with Sc alone, in other stacks: −0.05 V for a whole film of its oxide, with fixed charge taken out (Adachi et al., ECS Transactions 11(4), 157, 2007).", "limits": "There is no silicon channel, gate metal or fixed charge, and the layer was put at the interface by hand. The potentials have no explicit long-range electrostatics. PET-MAD's energies favour large dipoles more than r²SCAN's do, so it probably exaggerates differences between layers. The slab's free faces can set its gap. The melt's height is fixed by an assumed volume for each oxide, which the added thickness mostly repeats.", "note": "This is one small glass. Its step scatters from glass to glass by 0.6 to 1.2 V, depending on the layer, so only the mean of many is a prediction. A state's shares are as our DFT code divides it among the atoms, and another division would give other shares.", "caution": "Some of these results are doubtful; see the notes after them.", "zero_of_the_shifts": "The blank only adds HfO₂ to HfO₂, which should shift nothing, yet its vacuum step lies 0.26 ± 0.05 V from that of the stack with no layer, for an unknown cause. So the zero of these shifts is unsure by about that much, and those from the blank were mostly more negative than the measured ones.", "threshold_shift_of_all_cells_V": {"mean": -0.433, "standard_error": 0.063, "cells": 128, "mean_from_the_stack_with_no_layer": -0.168}, "r2SCAN": {"vacuum_step_hafnia_less_silica_eV": -1.634, "slab_gap_eV": 3.864, "highest_filled_state_shares": {"O": 0.95, "Si": 0.04, "Hf": 0.0, "Sc": 0.0, "Nd": 0.01}, "lowest_empty_state_shares": {"O": 0.41, "Si": 0.0, "Hf": 0.58, "Sc": 0.0, "Nd": 0.0}, "threshold_shift_V": 0.252, "largest_force_left_eV_per_angstrom": 0.112, "dopants": {"Nd": {"effective_coordination_number": 4.85, "oxygen_bond_angstrom": 2.362, "share_of_its_oxygens_on_Si": 0.74, "share_of_its_oxygens_on_Hf": 0.37}, "Sc": {"effective_coordination_number": 4.98, "oxygen_bond_angstrom": 2.091, "share_of_its_oxygens_on_Si": 0.6, "share_of_its_oxygens_on_Hf": 0.45}}, "Si_O_Si_bridges": 39, "oxygens_on_one_Si": 18, "O_O_bonds": 0}, "structure_from_the_learned_potentials": {"cell_angstrom": [10.5, 10.5, 29.0], "elements": "O O O O O O O O Si O Si O O O Si O Si O O Si O Si O O Si Si Si O O O Si O O O Si O Si O O O Si O O O O O O O O Si Si Si Si O Si O O O O Si O O Si O Si O Si O O O Si Si Hf O O Hf Hf O O O O Hf O O O O O Hf O Hf O O O O Hf O O Hf O Hf O Hf O O O O O O Hf O O O O Hf Hf Hf O Hf O O Hf O O O Hf O Hf O O O Hf Hf O O Hf O Hf O O O Hf O Hf O O Sc O O O Sc Nd O O O O Nd O O O O Sc Nd Sc Nd", "tags": "00101010110110110010100000011110010101010110100010100010111100111010101121212222121221211112112121121212221122221211212211212212212211211112121111111111111111111111", "positions_angstrom": [[5.346, 7.885, 5.502], [6.791, 5.822, 5.903], [1.187, 9.348, 10.474], [0.037, 2.566, 6.718], [8.783, 7.433, 11.084], [3.437, 4.273, 8.137], [4.98, 3.189, 14.75], [1.665, 0.792, 5.75], [1.942, 8.028, 13.183], [6.971, 3.401, 16.341], [1.586, 2.216, 6.512], [7.413, 5.379, 9.948], [5.201, 0.32, 11.005], [2.336, 8.826, 7.249], [8.156, 0.983, 9.429], [1.605, 3.258, 9.903], [7.77, 0.373, 6.351], [4.191, 5.452, 5.879], [4.185, 1.064, 13.733], [1.474, 7.513, 7.725], [6.976, 1.981, 10.023], [8.383, 5.905, 6.172], [7.542, 0.557, 7.947], [5.347, 9.317, 7.699], [9.937, 8.491, 5.962], [5.214, 8.133, 8.813], [2.143, 9.734, 5.888], [0.126, 2.609, 11.826], [10.348, 4.31, 13.63], [3.882, 8.424, 9.764], [2.311, 8.243, 10.276], [5.153, 6.782, 7.898], [8.458, 3.424, 8.038], [0.624, 1.977, 14.581], [2.932, 2.97, 8.952], [6.458, 7.928, 9.828], [5.375, 6.476, 6.301], [6.397, 6.597, 12.019], [8.534, 5.994, 7.798], [2.422, 7.416, 11.719], [9.028, 3.075, 6.54], [5.476, 2.717, 12.078], [9.814, 4.404, 9.891], [8.937, 9.77, 6.052], [5.216, 5.402, 16.49], [9.098, 7.178, 5.426], [3.725, 9.862, 5.447], [1.899, 6.135, 6.945], [9.654, 1.768, 9.496], [8.52, 4.809, 8.908], [7.347, 6.844, 10.696], [2.922, 4.879, 6.706], [5.168, 9.394, 6.07], [10.449, 7.977, 7.417], [5.913, 6.301, 13.523], [0.84, 8.941, 5.183], [3.219, 8.7, 13.94], [8.777, 1.909, 13.548], [4.728, 7.645, 17.623], [10.191, 2.722, 13.445], [6.382, 10.398, 5.637], [2.355, 1.893, 7.899], [5.476, 1.862, 10.664], [4.232, 2.463, 9.765], [10.494, 2.93, 10.222], [8.192, 1.866, 5.843], [4.366, 2.628, 13.269], [2.261, 3.598, 5.915], [1.721, 7.107, 9.255], [8.988, 4.465, 5.688], [8.309, 0.449, 14.09], [5.943, 4.334, 15.504], [3.967, 2.387, 23.391], [2.08, 4.489, 15.641], [2.678, 4.14, 23.761], [7.719, 9.13, 19.697], [1.301, 4.139, 22.292], [0.179, 9.389, 21.995], [7.959, 5.882, 21.801], [7.953, 9.384, 21.8], [3.578, 5.886, 18.976], [3.964, 9.387, 23.392], [0.688, 9.052, 13.16], [5.432, 5.888, 21.994], [5.118, 7.637, 23.812], [5.486, 4.205, 19.53], [2.705, 9.387, 21.809], [0.857, 6.056, 15.869], [3.945, 2.036, 19.701], [8.473, 4.034, 17.549], [2.417, 7.443, 16.333], [7.923, 7.636, 23.753], [7.856, 2.441, 18.799], [10.104, 7.663, 15.763], [1.3, 7.64, 22.293], [1.402, 7.64, 20.151], [2.672, 0.637, 23.763], [2.686, 1.008, 18.554], [1.453, 6.656, 13.934], [3.969, 5.887, 23.389], [9.381, 7.864, 19.638], [6.552, 4.139, 22.286], [6.388, 0.24, 19.944], [10.364, 7.64, 23.817], [5.12, 4.138, 23.814], [2.675, 7.64, 23.765], [3.456, 9.584, 18.817], [9.351, 4.337, 19.471], [9.212, 9.387, 23.384], [2.709, 5.891, 21.808], [0.182, 2.39, 21.995], [5.428, 9.39, 21.996], [1.087, 9.288, 17.901], [9.214, 2.388, 23.385], [0.336, 9.375, 19.657], [5.261, 9.613, 17.884], [5.115, 0.639, 23.816], [3.234, 3.987, 19.631], [7.922, 0.64, 23.749], [10.362, 0.638, 23.813], [1.17, 2.94, 16.362], [1.321, 4.365, 20.228], [7.925, 4.141, 23.762], [6.407, 7.575, 19.965], [6.545, 0.639, 22.284], [7.956, 2.396, 21.801], [10.466, 5.96, 19.709], [0.184, 5.89, 22.0], [10.366, 4.137, 23.815], [5.049, 1.147, 17.585], [1.299, 0.639, 22.291], [9.214, 5.886, 23.387], [9.209, 0.119, 19.661], [10.328, 2.293, 17.878], [6.548, 7.639, 22.283], [2.227, 1.086, 16.584], [2.639, 7.592, 18.325], [6.749, 0.527, 14.584], [7.585, 5.786, 17.817], [2.707, 2.385, 21.809], [5.718, 6.033, 18.559], [5.429, 2.39, 21.996], [9.647, 2.161, 19.669], [1.194, 0.783, 20.022], [3.041, 3.368, 12.849], [9.712, 9.17, 11.415], [8.481, 10.193, 10.299], [4.851, 9.607, 15.95], [6.74, 5.119, 14.294], [5.118, 1.114, 15.538], [1.657, 4.929, 12.34], [8.244, 9.75, 12.991], [4.346, 6.114, 13.788], [2.432, 3.134, 18.069], [6.186, 7.705, 14.37], [5.515, 9.672, 12.804], [9.18, 10.372, 15.35], [0.927, 6.254, 18.022], [10.067, 4.463, 16.43], [7.242, 9.169, 17.753], [4.225, 7.462, 15.398], [8.058, 8.268, 15.747], [5.903, 2.091, 19.214], [0.969, 9.873, 15.468]]}, "structure_after_r2SCAN": {"cell_angstrom": [10.5, 10.5, 29.0], "elements": "O O O O O O O O Si O Si O O O Si O Si O O Si O Si O O Si Si Si O O O Si O O O Si O Si O O O Si O O O O O O O O Si Si Si Si O Si O O O O Si O O Si O Si O Si O O O Si Si Hf O O Hf Hf O O O O Hf O O O O O Hf O Hf O O O O Hf O O Hf O Hf O Hf O O O O O O Hf O O O O Hf Hf Hf O Hf O O Hf O O O Hf O Hf O O O Hf Hf O O Hf O Hf O O O Hf O Hf O O Sc O O O Sc Nd O O O O Nd O O O O Sc Nd Sc Nd", "tags": "00101010110110110010100000011110010101010110100010100010111100111010101121212222121221211112112121121212221122221211212211212212212211211112121111111111111111111111", "positions_angstrom": [[5.346, 7.885, 5.502], [6.791, 5.822, 5.903], [1.188, 9.391, 10.417], [0.037, 2.566, 6.718], [8.83, 7.451, 11.048], [3.437, 4.273, 8.137], [4.84, 3.468, 14.599], [1.665, 0.792, 5.75], [1.894, 8.068, 13.118], [6.686, 3.425, 16.26], [1.586, 2.216, 6.512], [7.434, 5.385, 9.956], [5.169, 0.332, 11.116], [2.336, 8.826, 7.249], [8.123, 0.993, 9.433], [1.589, 3.301, 9.847], [7.77, 0.373, 6.351], [4.191, 5.452, 5.879], [4.054, 1.321, 13.805], [1.474, 7.513, 7.725], [6.934, 1.97, 10.033], [8.383, 5.905, 6.172], [7.542, 0.557, 7.947], [5.347, 9.317, 7.699], [9.937, 8.491, 5.962], [5.214, 8.133, 8.813], [2.143, 9.734, 5.888], [0.16, 2.694, 11.761], [10.273, 4.458, 13.492], [3.881, 8.425, 9.742], [2.31, 8.285, 10.232], [5.153, 6.782, 7.898], [8.458, 3.424, 8.038], [0.551, 2.104, 14.469], [2.932, 2.97, 8.952], [6.5, 7.935, 9.767], [5.375, 6.476, 6.301], [6.447, 6.637, 11.974], [8.534, 5.994, 7.798], [2.381, 7.447, 11.666], [9.028, 3.075, 6.54], [5.381, 2.806, 12.035], [9.838, 4.433, 9.866], [8.937, 9.77, 6.052], [5.054, 5.568, 16.38], [9.098, 7.178, 5.426], [3.725, 9.862, 5.447], [1.899, 6.135, 6.945], [9.627, 1.783, 9.485], [8.52, 4.809, 8.908], [7.382, 6.88, 10.656], [2.922, 4.879, 6.706], [5.168, 9.394, 6.07], [10.449, 7.977, 7.417], [5.943, 6.431, 13.463], [0.84, 8.941, 5.183], [3.178, 8.727, 13.867], [8.726, 2.074, 13.376], [4.59, 7.798, 17.44], [10.154, 2.865, 13.334], [6.382, 10.398, 5.637], [2.355, 1.893, 7.899], [5.434, 1.846, 10.691], [4.205, 2.412, 9.749], [10.495, 2.942, 10.163], [8.192, 1.866, 5.843], [4.212, 2.833, 13.166], [2.261, 3.598, 5.915], [1.708, 7.112, 9.258], [8.988, 4.465, 5.688], [8.285, 0.641, 13.987], [5.818, 4.522, 15.407], [3.806, 2.519, 23.213], [1.935, 4.631, 15.611], [2.517, 4.272, 23.583], [7.578, 9.296, 19.509], [1.141, 4.271, 22.114], [0.019, 9.521, 21.817], [7.798, 6.014, 21.623], [7.793, 9.516, 21.622], [3.445, 6.045, 18.808], [3.803, 9.519, 23.214], [0.69, 9.14, 13.104], [5.272, 6.02, 21.816], [4.957, 7.769, 23.635], [5.365, 4.384, 19.46], [2.545, 9.519, 21.631], [0.655, 6.16, 15.699], [3.809, 2.241, 19.595], [8.314, 4.095, 17.414], [2.283, 7.535, 16.162], [7.763, 7.768, 23.575], [7.696, 2.552, 18.677], [9.987, 7.832, 15.564], [1.14, 7.772, 22.115], [1.251, 7.772, 19.979], [2.512, 0.769, 23.585], [2.618, 1.177, 18.418], [1.374, 6.68, 13.787], [3.809, 6.019, 23.211], [9.224, 8.011, 19.486], [6.392, 4.27, 22.108], [6.253, 0.397, 19.82], [10.203, 7.772, 23.639], [4.959, 4.27, 23.636], [2.515, 7.772, 23.587], [3.294, 9.719, 18.575], [9.187, 4.472, 19.312], [9.051, 9.519, 23.206], [2.548, 6.023, 21.63], [0.021, 2.521, 21.817], [5.267, 9.521, 21.818], [0.892, 9.328, 17.709], [9.053, 2.52, 23.207], [0.201, 9.512, 19.474], [5.117, 9.762, 17.627], [4.955, 0.77, 23.638], [3.074, 4.171, 19.483], [7.762, 0.772, 23.571], [10.202, 0.77, 23.635], [1.01, 3.074, 16.261], [1.155, 4.506, 20.058], [7.764, 4.272, 23.584], [6.266, 7.72, 19.806], [6.384, 0.771, 22.106], [7.795, 2.528, 21.623], [10.282, 6.109, 19.53], [0.024, 6.022, 21.822], [10.206, 4.268, 23.637], [4.844, 1.322, 17.495], [1.138, 0.771, 22.113], [9.053, 6.018, 23.209], [9.072, 0.257, 19.496], [10.116, 2.492, 17.751], [6.387, 7.771, 22.105], [1.988, 1.202, 16.517], [2.47, 7.732, 18.136], [6.717, 0.751, 14.436], [7.407, 5.826, 17.694], [2.547, 2.517, 21.632], [5.59, 6.199, 18.469], [5.269, 2.521, 21.818], [9.491, 2.3, 19.548], [1.067, 0.907, 19.842], [2.915, 3.573, 12.675], [9.714, 9.21, 11.404], [8.481, 10.222, 10.311], [4.851, 9.893, 15.722], [6.774, 5.299, 14.323], [5.222, 1.534, 15.497], [1.461, 5.064, 12.09], [8.326, 9.805, 13.07], [4.382, 6.158, 13.707], [2.288, 3.276, 17.943], [6.112, 7.861, 14.287], [5.187, 9.873, 13.086], [9.114, 10.677, 15.332], [0.74, 6.39, 17.849], [9.867, 4.579, 16.251], [7.105, 9.31, 17.563], [4.122, 7.389, 15.323], [7.982, 8.609, 15.496], [5.748, 2.255, 19.13], [0.834, 10.008, 15.366]]}, "notes_on_the_results": {"known_limit": "Where our DFT code holds a lanthanide's 4f shell in the core, it uses pslibrary's PAW files with an added f projector. That projector was set by agreement with VASP, so a repeat in VASP isn't wholly independent. "}, "run_times": ["melt and quench of 2 cells with the learned potential PET-MAD, 64 runs (164 atoms): 2,202 to 6,378 s each on 4 vCPUs (AMD EPYC, Intel Xeon).", "r²SCAN relaxation in our DFT code, 128 runs (164 atoms): 132 to 704 s each on 16 vCPUs (AMD EPYC, Intel Xeon).", "HSE06 single point in our DFT code, 4 runs (164 atoms): 435 to 778 s each on 16 vCPUs (AMD EPYC)."]}